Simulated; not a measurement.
{"formula": "HgAl2Se4", "space_group": "I-4", "property": "self-trapping of a carrier as a small polaron", "of": {"carrier": "electron"}, "method": {"name": "r²SCAN supercell at one k-point, searched from several distortions in PBEsol, with the carrier's self-interaction avoided by taking its energy from an orbital of the distorted, neutral cell and its forces from a run with a twentieth of it, and corrected for the cell's size", "program": "VASP 6.6.1, with our DFT code for the permittivities, and pydefect 0.10.1 for the correction", "known_error": "In 34 cases in oxides and halides, of which only three were free holes, it agreed with measurement on whether a carrier traps itself."}, "notes": ["A starting distortion around a single atom was calculated for Hg, and for no other element.", "The values leave out spin–orbit coupling.", "The remaining notes are on the crystal's structure and ground state.", "The gap in r²SCAN is typically 20 to 30% too narrow, by our tests.", "With spin–orbit coupling a gap in r²SCAN is usually too narrow, so it needn't be nearer the real one than the gap without."], "caution": "The crystal's structure or ground state is in some doubt; see the notes after the results.", "structure": {"cell": {"a": 5.811, "c": 10.819}, "sites": [["Hg", "2a", 0, 0, 0], ["Al", "2b", 0, 0, 0.5], ["Al", "2c", 0, 0.5, 0.25], ["Se", "8g", 0.2279, 0.2307, 0.6377]], "relaxed_in": "r²SCAN", "starting_structure": "a measured one from the Crystallography Open Database"}, "values": {"trapping_energy_eV": 0.0}, "ground_state": {"method": "r²SCAN", "program": "our DFT code", "energy_above_hull_meV_per_atom": 0, "magnetic_order": "none"}, "notes_on_the_results": {"notes": ["The supercell has 56 atoms, and its images lie 11.6 Å apart. In that cell, at one mean-value k-point, away from Γ, VASP relaxed one starting distortion with PBEsol, in which it never bound the electron, and then that one with r²SCAN. In r²SCAN, at that k-point, the undistorted cell's lowest empty orbital is 56% on Se, 39% on Hg and 6% on Al, counting only what lies within spheres about the atoms, which would miss much of it if it is s-like.", "No self-trapped electron was found. Held on a single Hg (one with 4 Se neighbours), it costs 0.55 eV more than a free electron at the conduction-band bottom, and is on the verge of spreading out. So the trapping energy is given as 0. A large polaron, wider than the cell, isn't ruled out.", "The remaining notes are on the crystal's structure and ground state.", "Learned potentials relaxed some other structures of this formula and put them higher, and DFT didn't calculate them, so one may still be lower."]}, "run_times": {"this_property": ["Our DFT code, r²SCAN single point (7 atoms, 4×4×4 k-mesh): 8 s on 4 vCPUs (Intel Xeon).", "Our DFT code, r²SCAN DFPT Γ-point phonons, permittivity and Born charges with their ground state (7 atoms, 75 k-points, 7×7×7 k-mesh for the density and further k-points of its own for the field's response): 49 s on 16 vCPUs (AMD EPYC).", "pydefect, finite-size charge corrections: 3 s on 4 vCPUs (AMD EPYC)."]}}